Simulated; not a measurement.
{"formula": "CdH2P2O7", "space_group": "C2/c", "property": "refractive index and optical absorption", "method": {"name": "r²SCAN by independent particles, moved to HSE06's gap, without excitons, local fields, phonons or spin–orbit coupling", "program": "dft", "known_error": "In our tests on 54 crystals with direct gaps over 1.2 eV, it missed the refractive index measured below the gap by 3% on average, while Abbe numbers were about a quarter too high, and absorption near the edge was often only half the measured."}, "notes": ["The onsets share the error of HSE06's gap. In our tests on 19 crystals other than halides to which it gave over 6 eV, HSE06 missed the measured gap, mostly an edge of absorption, by 0.65 eV on average, and was usually too narrow.", "The remaining notes are on the crystal's structure and ground state.", "The gap in r²SCAN is typically 20 to 30% too narrow, by our tests."], "values": {"refractive_index_at_long_wavelengths": 1.6, "electronic_permittivity": 2.55, "refractive_index_at_589_nm": 1.61, "refractive_index_at_589_nm_by_polarisation": {"at 42° from c": 1.58, "at 31° from a": 1.59, "along b": 1.65}, "birefringence_at_long_wavelengths": 0.067, "birefringence_at_589_nm": 0.068, "abbe_number": 79, "onset_of_direct_absorption_at_1_per_μm_eV": 6.94, "onset_above_band_gap_eV": 0.43, "onset_of_direct_absorption_at_10_per_μm_eV": 8.12, "direct_absorption_at_589_nm_per_μm": 0, "efficiency_of_an_ideal_solar_cell_0.5_μm_thick_by_direct_absorption_percent": 0.0}, "structure": {"cell": {"a": 7.239, "b": 8.055, "c": 9.56, "beta": 100.89}, "sites": [["Cd", "4a", 0, 0, 0], ["H", "8f", 0.2083, 0.2922, 0.1481], ["P", "8f", 0.165, 0.3838, 0.6869], ["O", "4e", 0, 0.5261, 0.25], ["O", "8f", 0.0893, 0.2389, 0.599], ["O", "8f", 0.1885, 0.1732, 0.1767], ["O", "8f", 0.2453, 0.0224, 0.8823]], "relaxed_in": "r²SCAN", "starting_structure": "a guess, made by putting other elements into another crystal's structure, and relaxing or resizing it with learned potentials"}, "ground_state": {"method": "r²SCAN", "program": "dft", "energy_above_hull_meV_per_atom": 0, "magnetic_order": "none"}, "notes_on_the_results": {"notes": ["Every transition is moved up by 1.23 eV, which makes the least direct gap 6.51 eV, as in HSE06. That is also its band gap.", "The transition across r²SCAN's least direct gap, at Γ, is forbidden or nearly so: its Kane energy 2|p|²/m is under 0.01 eV. The first transition at that point whose mean Kane energy is 1 eV or more lies 1.07 eV higher.", "Direct absorption that is under 1 per μm, but can still matter in a thick piece, begins at the least direct gap of 6.51 eV.", "Some polarisation reaches 1 per μm at 6.88 eV, and at 7.20 eV all of them do, a spread of 0.32 eV. The first polarisation lies at 13° from a and the last at 12° from c, 53° apart.", "Up to 14 eV, the mean ε₂, smoothed by 0.1 eV, has peaks of 1.2 at 8.7 eV and 3.5 at 11.6 eV."]}, "run_times": {"this_property": ["HSE06 single point with band energies (24 atoms, 30 k-points, bands at 5 k-points): 30 s on 16 vCPUs (Intel Xeon).", "r²SCAN single point with independent-particle optics (24 atoms, 75 k-points, 138 bands, k·p interpolation between the k-points): 89 s on 4 vCPUs (Intel Xeon).", "r²SCAN single point with independent-particle optics (24 atoms, 75 k-points, 1 k-point for the optics, 42 empty bands): 37 s on 4 vCPUs (Intel Xeon).", "Together these used 16 vCPU-minutes."]}}